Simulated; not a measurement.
{"formula": "CaLaCo4B4", "space_group": "P4/mmm", "property": "dilute substitutional solute", "of": {"solute": "Si"}, "method": {"name": "r²SCAN supercell, relaxed in a fixed cell and corrected for its strain", "program": "dft", "known_error": "In pure non-magnetic metals, plain r²SCAN missed 22 measured heats of solution by 0.13 eV on average and up to 0.5, 32 changes of volume by 0.6 Å³ and up to 3.8, with transition metals' the worst, and 18 bindings with a vacancy by 0.07 eV and up to 0.2, and all three heats at saturation were 0.3 to 0.7 eV too high; no compound was checked."}, "notes": ["One atom of Si took the place of one of B or Co or La or Ca in a supercell of 80 atoms that repeats every 10.1 Å, and the atoms were relaxed in the fixed cell. Each of five unlike sites was calculated.", "An element's sites are numbered in the order in which the structure lists them.", "The remaining notes are on the crystal's structure and ground state.", "r²SCAN puts the magnetic metals Cr, Fe and Co too low in energy beside many of their compounds, so one that has been made can seem unstable, most of all where that element is among its competing phases."], "values": {"replaces": "B", "site": ["B", "2h", 0.5, 0.5, 0.1644], "heat_of_solution_from_its_element_eV": -0.89, "chemical_potential_of_the_replaced_atom_for_that_heat_from_its_element_eV": -0.79, "heat_of_solution_at_saturation_eV": 0.44, "change_of_volume_Å3_per_solute_atom": 4.0}, "structure": {"cell": {"a": 3.567, "c": 10.045}, "sites": [["Ca", "1a", 0, 0, 0], ["La", "1d", 0.5, 0.5, 0.5], ["Co", "4i", 0, 0.5, 0.2436], ["B", "2g", 0, 0, 0.3266], ["B", "2h", 0.5, 0.5, 0.1644]], "relaxed_in": "r²SCAN", "starting_structure": "a guess, made by putting other elements into another crystal's structure, and relaxing or resizing it with learned potentials"}, "ground_state": {"method": "r²SCAN", "program": "dft", "energy_above_hull_meV_per_atom": 3, "magnetic_order": "none"}, "notes_on_the_results": {"notes": ["Its heat of solution on B2 is −0.89 eV, counted from Si (space group Fd-3m), so dissolving it gives off heat. That is for the growth of the host that favours the solute most, with a chemical potential, counted from the element at 0 K, of −0.79 eV for B, in equilibrium with elemental Co, solid CaCo₂B₂ from OQMD and solid CaCoB from OQMD. The heat would be −0.69 eV on B1, 1.06 eV on Co, 2.62 eV on La and 3.28 eV on Ca, in the growth that favours each. So those differences needn't be site preferences. The Si prefers the site of B2 to that of Co by 2.07 eV where the host is grown poorest in B, the site of B2 to that of Co by 1.83 eV where it is poorest in Co, and the site of B2 to that of Co by 1.95 eV where it is poorest in La or Ca. At saturation the heat on B2 is 0.44 eV, with chemical potentials, counted from the elements at 0 K, of −1.33 eV for Si and −0.79 eV for B, in equilibrium with solid LaCo₂B₂ from the Materials Project and solid LaCo₂Si₂ from the Materials Project. The higher the heat at saturation, the less dissolves.", "With the Si on B2, relaxing moves the nearest atoms: 4 Co by 0.02 Å outwards. The Si ends 0.49 Å off the site, and as nearest neighbours has 4 Co at 2.21 Å and 1 B at 2.58 Å. By the cell's stress and the host's bulk modulus, each atom of Si would swell the crystal by 4.0 Å³, or 31% of a mean atom's volume. This state has no moments, and no run started with one on the solute.", "On B1 the Si would change the volume by +6.7 Å³, and has 4 Co at 2.18 Å. On Co it would change the volume by −0.7 Å³, and has 4 B at 2.06 Å. On La it would change the volume by −1.1 Å³, ends 1.09 Å off the site, and has 4 Co at 2.40 Å and 5 B at 2.51 to 2.61 Å. On Ca it would change the volume by −0.3 Å³, ends 0.92 Å off the site, and has 4 Co at 2.38 Å and 5 B at 2.51 to 2.65 Å.", "No site between the atoms was calculated. Each cell was relaxed again after the Si had been pushed 0.3 Å off its place, so that no symmetry could hold it. That lowered the cell's energy by 1.23 eV for the lone Si on La and 0.78 eV for the lone Si on Ca, and the results above are for those forms. A lower form may still have been missed. Zero-point motion and the entropy of vibrations are left out."]}, "run_times": {"this_property": ["Choice of a supercell: 2 s on 16 vCPUs (AMD EPYC).", "r²SCAN single point, 3 runs (10 atoms, 1,176 k-points): 22 to 33 s each on 4 vCPUs (Intel Xeon), summing to 77 s.", "r²SCAN single point, 14 runs (80 atoms): from 41 s (16 k-points, spin-polarised) to 6.7 min (147 k-points) on 16 vCPUs (Intel Xeon), summing to 36 min.", "r²SCAN relaxation in a fixed cell, 17 runs (80 atoms, 16 k-points): from 24 s (4 steps) to 4.2 min (8 steps) on 16 vCPUs, summing to 21 min.", "Together these used 15 vCPU-hours.", "Its runs, timed or not, include those on the perfect crystal, but not any shared ones behind its elements' energies and its competing phases."]}}